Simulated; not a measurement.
{"formula": "Ba2AuAt", "space_group": "R-3m", "property": "optical response and colour of a metal", "method": {"name": "r²SCAN+rVV10", "program": "dft", "known_error": "In our tests on 21 metals, its reflectance near 633 nm missed the measured one by 4 percentage points in the median, but by 19 to 28 in copper, TiN and AuAl₂, and in an earlier test by 38 in VN."}, "notes": ["The spectrum is that of independent particles, without local fields or spin–orbit coupling. The free electrons' damping isn't calculated, but taken as 0.1 eV. The transitions between bands are smeared by 0.1 eV, and their lifetimes, which would smooth peaks and dips, are left out.", "A reflectance is a flat surface's at normal incidence, and the colour is that of its mirror reflection in daylight. They and ε are means over polarisations. The film is free-standing and has that mean ε, and the sunlight is AM1.5G. The sphere is far smaller than the wavelength, and a value for a range is a mean over photon energy. The dip is the lowest clear local minimum from 390 to 750 nm, and its place is only rough.", "r²SCAN+rVV10 puts the filled d bands of Au too high, so any transitions from them begin too low, in a true metal by some tenths of an eV.", "The remaining notes are on the crystal's structure and ground state.", "Nearly all the compounds of At from which the hull is built are copies of like elements' compounds, so a missing competing phase is likelier than usual.", "Spin–orbit coupling, left out unless a result names it, is strong in At. In our r²SCAN tests it raised four astatides' formation energies by 0.2 eV per At atom, lowered KAtF₄'s by as much, and narrowed the astatides' gaps by up to 0.9 eV.", "The ground state's two gaps alone don't show whether spin–orbit coupling has inverted the bands."], "caution": "Some of these results are doubtful; see the notes after them.", "structure": {"cell": {"a": 4.672, "c": 26.696}, "sites": [["Ba", "6c", 0, 0, 0.2654], ["Au", "3a", 0, 0, 0], ["At", "3b", 0, 0, 0.5]], "relaxed_in": "r²SCAN+rVV10", "starting_structure": "a guess, made by putting other elements into another crystal's structure, with its cell estimated from like compounds, by learned potentials and a fit to DFT's volumes"}, "values": {"unscreened_plasma_energy_of_free_electrons_eV": null, "polarisation_of_plasmon_and_onset": "none, as they are those of the mean ε", "lowest_plasmon_eV": null, "interband_onset_eV": null, "reflectance_percent": {"450 nm": 8, "550 nm": 27, "633 nm": 27, "650 nm": 27}, "permittivity_at_633_nm": {"ε1": 1.3, "ε2": 4.6}, "dip_in_reflectance": {"wavelength_nm": 450, "reflectance_percent": 8}, "interband_ε2": {"0.5 eV": 45, "0.75 eV": 18, "1 eV": 15, "1.25 eV": 5.9, "1.5 eV": 4.7, "2 eV": 4.8, "3 eV": 1.6, "5 eV": 6.2}, "colour_CIELAB": {"L*": 59, "a*": -6, "b*": 34, "C*": 35}, "sunlight_absorbed_by_an_opaque_piece_percent": 60, "daylight_through_a_10_nm_film_percent": 65, "width_of_hyperbolic_range_eV": 0.22, "absorption_of_a_small_sphere_in_water_um2_per_um3": {"400 to 700 nm": 23, "700 to 1350 nm": 20}, "mean_interband_ε2_from_800_to_2500_nm": 15}, "ground_state": {"method": "r²SCAN+rVV10", "program": "dft", "energy_above_hull_meV_per_atom": 0, "magnetic_order": "none"}, "notes_on_the_results": {"notes": ["In this method it is a semimetal, whose few free carriers depend on how the Fermi level is smeared. Their plasma energy comes out about 1.2 eV (1.4 across c and 0.6 along c), which is too rough to count as a value, and the plasmon gets none either.", "Up to 8 eV, the mean ε₂ of the transitions between bands has local peaks of 2.5 at 3.3 eV, 6.6 at 5.1 eV and 5.8 at 6.5 eV. It is already over 1 at 0.3 eV, the lowest energy that is looked at, so no onset is given.", "At 633 nm, depending on the polarisation, it reflects 26% across c and 29% along c, a contrast of 3 points.", "Between 0.5 and 5 eV, a small sphere of it in water absorbs with its most prominent peak at 1.59 eV, where its cross-section for each volume is 39 μm² per μm³ and ε is −3.1 + 3.0i for the polarisation that absorbs most. The sphere's plasmon needs ε₁ near −3.5 and a small ε₂.", "From 1.31 eV to 1.53 eV the crystal is hyperbolic: ε₁ is negative for one polarisation and positive for another, and in both larger in size than ε₂. The loss matters least at 1.40 eV, where ε is −6.4 + 3.5i across c and 7.9 + 4.9i along c. Its lower end is set by the positive ε₁, and just beyond it ε is 4.5 + 4.8i along c. Its upper end is set by the positive ε₁, and just beyond it ε is 9.1 + 9.6i along c."]}, "run_times": {"this_property": ["r²SCAN+rVV10 single point with independent-particle optics (4 atoms, 242 k-points, 55 empty bands, k·p interpolation between the k-points): 65 min on 4 vCPUs (Intel Xeon)."]}}